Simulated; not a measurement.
{"series": "Added F atoms in amorphous In–Ga–Zn oxide (In:Ga:Zn = 5:1:3)", "what_changes": "the site", "about": "These values are gathered from the members' own records, and the series may have further members that aren't given here. A pair of members is compared in the methods that have both. The methods disagree on it if two put it in opposite orders, each by more than any stated margin, and it's otherwise too close to tell if one is within that margin. Signs are counted likewise. A percentage is null where the mean size is within the margin. Agreement between methods doesn't show that they're right.", "quantities": [{"quantity": "the formation energy at charge −1, in eV", "methods_and_checks": ["Plane-wave PAW DFT in our DFT code, in periodic amorphous cells of about 72 metal atoms that a learned potential quenched and r²SCAN relaxed. r²SCAN found the structures, and the hybrids are single points there. DD-PBE0 has 1/ε∞ of exact exchange, and HISS is a double range-separated hybrid. Each site is an O that was chosen at random, apart from its cell's others. \"HSE06, relaxed\" is no single point, but has each structure converged again in HSE06. At each charge DFT relaxed starting structures about the site. Where a first round of those gave a form of the wanted sort, with an even number of electrons, a learned potential proposed more. The lowest form of that sort was taken, which needn't be the lowest in the cell. Where hops were searched, it then settled, step by step, into any lower minimum that it reaches with its charge kept, either over less than 0.2 eV or, if that minimum is no hop away, by a way no higher than its lowest hop. The film wasn't annealed about it. Only the ion F⁻ was searched, between the film's atoms or in the place of an O that it pushes out. The first starts lay within about 3.5 Å of the chosen O, and were followed wherever they relaxed to. A formation energy has the Fermi level at the same method's conduction edge, counts F from ½F₂ at rest, and has Kumagai and Oba's correction for a charge's images. A site that has no such form, as one that traps nothing, has no value. At 30 sites of ten such defects in three compositions, r²SCAN's search was repeated with up to twice the starts and other random shakes. Of their 55 forms, 51 kept their energy within 0.05 eV. The other four differed by 0.3 to 0.5 eV (20 to 35% of r²SCAN's mean gap), two each way, so a search can miss a lower form. In cells four times as large, relaxed again in r²SCAN at the lower cutoff and with no new search, 55 formation energies moved by 0.13 eV, and 39 levels by 0.12 (root mean squares; both about 9% of that gap). Those of charged added O, of two holes and of two trapped electrons moved by up to 0.5. At the same structures, 16 r²SCAN levels differed in VASP by 0.04 eV, and 47 formation energies by 0.08 (root mean squares; 3 and 6% of that gap). No energy or level of this defect in an amorphous film was compared with a measurement, so those and their trends with composition are unchecked. In crystals, the enthalpies of making ZnF₂ and GaF₃ from their metals' oxides and F₂, with O₂ given off, were compared with measured ones, at 298 K and with r²SCAN's harmonic modes. HSE06's were 2.5% off (0.05 eV for each F; a root mean square), within our bar of 0.2 eV, r²SCAN's and DD-PBE0's 3%, and HISS's 6%. HSE06's gap of amorphous InGaZnO₄ is 21% under measured ones, and DD-PBE0's and HISS's are 8 to 9% over."], "members": [{"member": "cell 1, site 108", "note": "Its own metals are In2GaZn. A form of it settled lower while its hops were searched.", "r²SCAN": -3.33, "HSE06": -3.19, "DD-PBE0": -3.53, "HISS": -3.69, "HSE06, relaxed": -3.2}, {"member": "cell 1, site 163", "note": "Its own metals are InZn.", "r²SCAN": -3.57, "HSE06": -3.43, "DD-PBE0": -3.77, "HISS": -4.06, "HSE06, relaxed": -3.45}, {"member": "cell 2, site 151", "note": "Its own metals are InGa.", "r²SCAN": -2.81, "HSE06": -2.8, "DD-PBE0": -3.14, "HISS": -3.55, "HSE06, relaxed": -2.82}, {"member": "cell 2, site 94", "note": "Its own metals are In2Zn.", "r²SCAN": -2.86, "HSE06": -2.74, "DD-PBE0": -3.08, "HISS": -3.34, "HSE06, relaxed": -2.76}, {"member": "cell 3, site 114", "note": "Its own metals are In3.", "r²SCAN": -2.53, "HSE06": -2.39, "DD-PBE0": -2.74, "HISS": -3.03, "HSE06, relaxed": -2.42}, {"member": "cell 3, site 164", "note": "Its own metals are In3.", "r²SCAN": -2.65, "HSE06": -2.57, "DD-PBE0": -2.92, "HISS": -3.31, "HSE06, relaxed": -2.6}, {"member": "cell 4, site 110", "note": "Its own metals are In2Zn.", "r²SCAN": -2.86, "HSE06": -2.83, "DD-PBE0": -3.19, "HISS": -3.62, "HSE06, relaxed": -2.86}, {"member": "cell 4, site 84", "note": "Its own metals are InZn2.", "r²SCAN": -2.81, "HSE06": -2.72, "DD-PBE0": -3.07, "HISS": -3.35, "HSE06, relaxed": -2.75}, {"member": "cell 5, site 83", "note": "Its own metals are In2Zn.", "r²SCAN": -2.93, "HSE06": -2.84, "DD-PBE0": -3.19, "HISS": -3.51, "HSE06, relaxed": -2.92}, {"member": "cell 5, site 89", "note": "Its own metals are In2Zn.", "r²SCAN": -3.2, "HSE06": -3.14, "DD-PBE0": -3.48, "HISS": -3.87, "HSE06, relaxed": -3.16}, {"member": "cell 6, site 122", "note": "Its own metals are In2Zn.", "r²SCAN": -2.52, "HSE06": -2.44, "DD-PBE0": -2.78, "HISS": -3.15, "HSE06, relaxed": -2.47}, {"member": "cell 6, site 143", "note": "Its own metals are InZn.", "r²SCAN": -2.87, "HSE06": -2.76, "DD-PBE0": -3.1, "HISS": -3.39, "HSE06, relaxed": -2.8}], "agreement": {"margin": 0.05, "all methods": {"on_each_member's_sign": {"agree": 12, "disagree": 0}, "on_each_pair's_order": {"agree": 50, "disagree": 3, "too_close_to_tell": 13}}, "HSE06 against r²SCAN": {"on_each_member's_sign": {"agree": 12, "disagree": 0}, "on_each_pair's_order": {"agree": 52, "disagree": 0, "too_close_to_tell": 14}, "mean_difference": 0.0908, "mean_absolute_difference_as_percent_of_the_mean_size": 3.1, "mean_absolute_difference_in_changes_between_members_as_percent_of_their_mean_size": 14.0}, "DD-PBE0 against r²SCAN": {"on_each_member's_sign": {"agree": 12, "disagree": 0}, "on_each_pair's_order": {"agree": 52, "disagree": 0, "too_close_to_tell": 14}, "mean_difference": -0.254, "mean_absolute_difference_as_percent_of_the_mean_size": 8.7, "mean_absolute_difference_in_changes_between_members_as_percent_of_their_mean_size": 14.7}, "HISS against r²SCAN": {"on_each_member's_sign": {"agree": 12, "disagree": 0}, "on_each_pair's_order": {"agree": 50, "disagree": 3, "too_close_to_tell": 13}, "mean_difference": -0.578, "mean_absolute_difference_as_percent_of_the_mean_size": 19.8, "mean_absolute_difference_in_changes_between_members_as_percent_of_their_mean_size": 39.2}, "HSE06, relaxed against r²SCAN": {"on_each_member's_sign": {"agree": 12, "disagree": 0}, "on_each_pair's_order": {"agree": 54, "disagree": 0, "too_close_to_tell": 12}, "mean_difference": 0.0608, "mean_absolute_difference_as_percent_of_the_mean_size": 2.1, "mean_absolute_difference_in_changes_between_members_as_percent_of_their_mean_size": 15.8}}}, {"quantity": "the barrier of the lowest hop found at charge −1 (F moves to another place), in eV"}]}